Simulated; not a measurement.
{"step": "Al(N(CH3)2)2F* → Al(N(CH3)2)F* + N(CH3)2*", "face": "RuAl(100)", "about": "Part of a network of reactions for the thermal atomic layer deposition of RuAl on itself. The slab was cut from the crystal at rev-vdW-DF2's lattice (a = 2.993 Å), and is 8.8 Å thick, with its lowest 57% of atoms held and Al outermost. In rev-vdW-DF2 it had the lowest surface energy of 8 endings of 5 low-index faces that aren't polar, each in its smallest cell, at chemical potentials midway between those of the film's equilibria with its two neighbouring solids. In rev-vdW-DF2's tests of this slab with Cl, CO and an adatom, a finer k-mesh than the energies' moved an energy of adsorption by up to 0.02 eV (0.9%), a wider cell (where the site was the same) by 0.02 eV (0.9%), and more held layers by 0.02 eV (1.2%), where the percentages are of those energies' mean size.", "method": "Plane-wave PAW DFT in our DFT code. rev-vdW-DF2 made the structures and vibrations, from starts that learned potentials proposed, and r²SCAN+rVV10, optB88-vdW and RPBE are single points on those structures. optB88-vdW is close kin to rev-vdW-DF2, so their agreement shows little, and RPBE has no dispersion, so it binds large fragments too weakly. A star marks what is adsorbed. Each fragment is alone in its cell on a clean face, where a film that grows is crowded and rough. Energies are electronic, with no zero-point energy unless they say so. The slab is Al48Ru36, with its lowest 48 atoms held, in a cell of 1.07 nm² by 27.5 Å, with a dipole correction. Its k-mesh is 2×2 shifted for structures and 3×3 for energies, which are extrapolated from a Gaussian smearing of 0.2 eV. Each energy had a search for lower electronic states. rev-vdW-DF2's also tested for a magnet, and the other methods have spin only where it found one. Wavenumbers are with the slab held still, so by the reduced mass the stretch of a bond to one of its atoms is too low, by up to about half where that atom is much the lighter. Reactants and products are each at their lowest found, and apart, from runs that aren't among those timed here. Free molecules and solids were relaxed in rev-vdW-DF2 too, in cells and meshes of their own, and each method has one cutoff for them and the slab. Atoms count as bonded within 1.22 times the sum of their covalent radii plus 0.1 Å, and hollows of different stacking aren't told apart.", "search": "The learned potential PET-MAD began 18 scans and 40 guesses with the bonds half made, and refined the lowest, which it also tried at 24 other places. Another learned potential climbed from 32 copies of the lowest tops. DFT tried 3 of the lowest paths, and a lower one may exist. Moves between sites and conformers are taken to be faster than the step. One calculator jumped between all these structures, which is the likely cause of any warning on its trajectory's energy.", "known_errors": ["Against 15 barriers of small molecules on Ru, Rh, Ir and NiAl, derived from measurements (three are those of functionals that match molecular beams, one of them RPBE), the mean absolute error was 0.41 eV (46% of the mean size) in rev-vdW-DF2, 0.50 (55%) in r²SCAN+rVV10, 0.35 (39%) in optB88-vdW and 0.16 (18%) in RPBE. On average rev-vdW-DF2 put the 7 from the gas 0.56 eV (77%) too low, the 5 splittings on the surface 0.29 eV (31%) too low and the 3 recombinations 0.28 eV (22%) too high. In rev-vdW-DF2, 29 differences between them of over 0.2 eV (0.87 on average) were 58% off, and 86% had the right sign. So rev-vdW-DF2 missed our pass mark (0.2 eV and 25%, with differences under 50% off and 85% right in sign). RPBE met it. Trends between faces are barely tested. No measured case had a halogen, a precursor or a large ligand, or was on Mo or a silicide.", "In all 26 whole reactions that were checked against tabulated enthalpies (of metal halides, carbonyls and RuO₄), all four methods put the way from the gaseous precursor to the film too far uphill, by a mean 1.6 to 1.9 eV a molecule (47% to 57% of the mean size). Their spread doesn't show this error, and how it's shared among the steps is unknown.", "A random 162 steps were searched again on PET-MAD alone, about three times as hard and from another seed. In rev-vdW-DF2 its top was over 0.1 eV lower (about 14% of a typical barrier) in 24, and that much higher in 11. Only 10 of the lower ones were converged saddles that lead to the products, and those were at most 0.5 eV lower.", "As a test of the program alone, VASP made r²SCAN+rVV10 single points on the same structures for 1099 steps of smaller fragments without spin. Its barriers differed from our DFT code's by a mean 0.004 eV (0.6% of their mean size), and by at most 0.03."], "outcome": "The top is a saddle that was converged on DFT's forces, with a negative curvature along its mode. DFT relaxations from its two sides gave the structures before and after it. Those could stop at 0.05 eV/Å, so either may be a shelf and no true minimum.", "top_above_the_reactants_eV": {"rev-vdW-DF2": 1.31, "r²SCAN+rVV10": 1.53, "optB88-vdW": 1.27, "RPBE": 1.16, "range": "0.37 eV, 28% of their mean size (0.26 eV without RPBE)"}, "top_above_the_free_molecule_eV": {"rev-vdW-DF2": -2.11, "r²SCAN+rVV10": -2.18, "optB88-vdW": -2.21, "RPBE": -0.77, "range": "1.44 eV, 79% of their mean size (0.10 eV without RPBE)", "signs": "agree"}, "reaction_energy_eV": {"rev-vdW-DF2": 1.06, "r²SCAN+rVV10": 1.45, "optB88-vdW": 1.06, "RPBE": 0.95, "range": "0.50 eV, 44% of their mean size (0.39 eV without RPBE)", "signs": "agree"}, "rates": {"about": "By transition-state theory, at kT/h over the highest in free energy of the top and the two sides, with no tunnelling, diffusion or count of equivalent paths. Where two fragments meet, a constant is per site, and is to be multiplied by both coverages. The adsorbate's atoms vibrate harmonically on a rigid slab, with imaginary modes and those under 50 cm⁻¹ raised to that, which understates the entropy of what is loosely bound.", "°C": [200, 300, 400], "forward": {"rev-vdW-DF2_zero_point_change_to_the_top_eV": -0.05, "rev-vdW-DF2_prefactor_over_the_top_at_300_°C_per_s": "3.0e+13", "log10_rate_constant_per_s": {"rev-vdW-DF2": [0.0, 2.4, 4.1], "r²SCAN+rVV10": [-2.3, 0.5, 2.5], "optB88-vdW": [0.4, 2.8, 4.4], "RPBE": [1.6, 3.7, 5.2], "range": [3.9, 3.2, 2.7], "range_without_RPBE": [2.7, 2.3, 1.9]}}, "backward": {"rev-vdW-DF2_zero_point_change_to_the_top_eV": 0.0, "rev-vdW-DF2_prefactor_over_the_top_at_300_°C_per_s": "8.7e+12", "log10_rate_constant_per_s": {"rev-vdW-DF2": [10.3, 10.8, 11.1], "r²SCAN+rVV10": [12.1, 12.2, 12.3], "optB88-vdW": [10.7, 11.1, 11.4], "RPBE": [10.6, 11.1, 11.3], "range": [1.8, 1.4, 1.2], "range_without_RPBE": [1.8, 1.4, 1.2]}}, "from_the_gas": {"about": "Of an ideal gas that is trapped at every collision, and then either leaves or takes this step, on 15 sites a nm².", "collisions_per_site_and_s_at_10_Pa": [7000.0, 6300.0, 5800.0], "log10_chance_per_collision": {"rev-vdW-DF2": [0.0, 0.0, 0.0], "r²SCAN+rVV10": [0.0, 0.0, 0.0], "optB88-vdW": [0.0, 0.0, 0.0], "RPBE": [0.0, -0.4, -1.1], "range": [0.0, 0.4, 1.1], "range_without_RPBE": [0.0, 0.0, 0.0]}}}, "in_rev-vdW-DF2": {"apart": {"Al(N(CH3)2)2F*": "Al to 4 Al and 1 Ru; N to 1 Al (×2); F to 1 Al", "Al(N(CH3)2)F*": "Al to 4 Al and 1 Ru; N to 1 Al; F to 1 Al", "N(CH3)2*": "N to 2 Al"}, "along_the_path": {"before": {"eV_against_the_top_on_the_structures_mesh": -1.0, "parting_Al1–N6_Å": 1.97, "bonded": "Al to 4 Al and 1 Ru; N to 1 Al (×2)"}, "top": {"eV_against_the_top_on_the_structures_mesh": 0.0, "parting_Al1–N6_Å": 3.09, "bonded": "Al to 4 Al and 1 Ru; N to 1 Al (×2)"}, "after": {"eV_against_the_top_on_the_structures_mesh": -0.27, "parting_Al1–N6_Å": 3.71, "bonded": "Al to 4 Al and 1 Ru; N to 2 Al; N to 1 Al"}}, "at_the_top": {"bonds_to_the_slab_Å": {"Al1–Ru(s)": [2.41], "Al1–Al(s)": [2.66, 2.78, 2.86, 2.97], "N6–Al(s)": [1.96], "N15–Al(s)": [2.04]}, "own_bonds_Å": {"C2–N6": 1.46, "N6–C7": 1.46, "Al1–N15": 1.94, "C11–N15": 1.47, "N15–C16": 1.48, "Al1–F20": 1.69}, "bader_charge_e": -0.54, "bader_charges_e": {"Al1": 2.08, "C2": 0.32, "N6": -1.37, "C7": 0.33, "C11": 0.3, "N15": -1.49, "C16": 0.29, "F20": -0.89}, "work_function_eV": {"clean": 3.36, "with_it": 3.34}, "d_band_centre_of_the_bonded_atoms_when_clean_eV": -1.24, "largest_move_of_a_slab_atom_Å": 0.58, "wavenumbers_cm-1": "150i 78 88 96 99 128 138 157 175 200 208 229 238 243 258 260 278 287 293 364 455 477 522 758 900 913 1024 1027 1071 1075 1100 1114 1117 1138 1198 1213 1376 1380 1399 1403 1409 1419 1420 1432 1436 1441 1451 1456 2847 2852 2878 2881 2886 2915 2921 2934 2945 2950 2983 3006", "structure_Å": "Al1 0.00 0.00 1.73; C2 2.78 -1.46 2.86; H3 3.73 -1.94 3.20; H4 2.22 -2.21 2.27; H5 2.18 -1.23 3.76; N6 3.06 -0.28 2.04; C7 3.81 0.67 2.86; H8 4.75 0.21 3.24; H9 3.24 1.01 3.75; H10 4.09 1.56 2.28; C11 0.68 2.56 2.99; H12 0.43 3.64 3.05; H13 0.79 2.18 4.02; H14 1.64 2.47 2.46; N15 -0.38 1.83 2.26; C16 -1.65 1.97 3.00; H17 -1.54 1.60 4.03; H18 -1.96 3.03 3.04; H19 -2.44 1.40 2.50; F20 -0.20 -0.96 3.10; Ru(s) 0.05 -0.12 -0.68; Al(s) -2.22 -0.59 0.02; Al(s) 0.47 -2.38 0.02; Al(s) -0.44 2.16 0.25; Al(s) 2.36 0.21 0.28"}}, "notes": ["No barrier was sought between the gas and its adsorbed state."], "run_times": ["a search for a fragment's poses with the learned potential PET-MAD (104 atoms): 618 s on 16 vCPUs (Intel Xeon).", "a search for a step's saddles with the learned potential PET-MAD (104 atoms): 1,650 s on 16 vCPUs (AMD EPYC).", "rev-vdW-DF2 search for a saddle and its ends in our DFT code, with the learned potential PET-MAD choosing the steps, 2 runs (104 atoms): 366 to 531 s each on 16 vCPUs (AMD EPYC, Intel Xeon).", "rev-vdW-DF2 relaxation of a slab in our DFT code (84 atoms): 28 s on 16 vCPUs (AMD EPYC).", "rev-vdW-DF2 single point on a slab in our DFT code, with a search for lower electronic states, 3 runs (84 to 104 atoms): 16 to 334 s each on 16 vCPUs (AMD EPYC, Intel Xeon).", "r²SCAN+rVV10 single point on a slab in our DFT code, with a search for lower electronic states, 2 runs (84 to 104 atoms): 105 to 341 s each on 16 vCPUs (AMD EPYC, Intel Xeon).", "optB88-vdW single point on a slab in our DFT code, with a search for lower electronic states, 2 runs (84 to 104 atoms): 30 to 50 s each on 16 vCPUs (AMD EPYC).", "RPBE single point on a slab in our DFT code, with a search for lower electronic states, 2 runs (84 to 104 atoms): 25 to 33 s each on 16 vCPUs (AMD EPYC).", "searches for saddles and their ends with a learned potential, and not DFT (104 atoms): 13 s on one shared H100.", "rev-vdW-DF2 force constants of an adsorbate by finite differences in our DFT code, 4 runs (104 atoms): 339 to 1,835 s each on 16 vCPUs (AMD EPYC, Intel Xeon)."]}